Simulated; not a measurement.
{"formula": "VO2F", "space_group": "Cc", "property": "band gap", "method": {"name": "HSE06, without phonons or spin–orbit coupling, but for the values that name the coupling", "program": "dft", "known_error": "In our tests on 25 oxides of early transition metals to which it gave 2 to 4 eV, HSE06 missed the measured gap, mostly an edge of absorption, by 0.4 eV on average, and was usually too wide."}, "notes": ["HSE06's band edges were sought on its k-mesh, at points where the ground state's bands lie at or near their edges, and where its own levels pointed to a narrower gap. So a place that symmetry doesn't fix is usually taken from those bands, and is only rough.", "Coordinates of k are in the reciprocal axes of the conventional cell."], "structure": {"cell": {"a": 8.98, "b": 4.993, "c": 5.162, "beta": 122.59}, "sites": [["V", "4a", 0, 0.2336, 0], ["O", "4a", -0.0011, 0.0371, 0.7016], ["O", "4a", 0.2006, 0.3321, 0.1955], ["F", "4a", 0.4137, 0.0355, 0.6915]], "relaxed_in": "r²SCAN", "starting_structure": "a calculated one from the Materials Project"}, "values": {"band_gap_eV": 2.92, "gap_type": "indirect, but nearly direct", "valence_top_at": "near k = (0, 0.2, 0)", "conduction_bottom_at": "Γ", "least_direct_gap_eV": 2.95, "least_direct_gap_at": "Γ", "band_gap_with_spin_orbit_eV": 2.92}, "ground_state": {"method": "r²SCAN", "program": "dft", "energy_above_hull_meV_per_atom": 3, "band_gap_eV": 1.82, "magnetic_order": "none"}, "notes_on_the_results": {"notes": ["At their nearest, the two edges' k-points lie 0.25 Å⁻¹ apart.", "Spin–orbit coupling doesn't change the gap in r²SCAN on this structure, and so is taken not to change HSE06's."]}, "run_times": {"this_property": ["HSE06 single point with band energies (8 atoms, 5×5×5 k-mesh, bands at 6 k-points): 20 s on 16 vCPUs (AMD EPYC).", "r²SCAN+SOC single point with band energies (8 atoms, 120 k-points, with a search for the band edges over many further k-points): 12 s on 16 vCPUs (AMD EPYC).", "Together these used 8.5 vCPU-minutes.", "Of these, the runs added for a study of the band edges with spin–orbit coupling (methods run: r²SCAN+SOC) used 3.2 vCPU-minutes.", "A calculation may also rest on runs that weren't added for it."]}}